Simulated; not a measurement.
{"formula": "Ce2NiCrS5", "space_group": "Cmc2_1", "property": "band gap", "method": {"name": "HSE06, without phonons or spin–orbit coupling", "program": "dft"}, "notes": ["HSE06 exaggerates a metal's splitting of the spins, and can make a half-metal of one that really has no such gap, or no moments.", "The calculation keeps the crystal's symmetry, so it could miss a gap that needs orbitals or charges to order, or atoms to pair.", "The remaining notes are on the crystal's structure and ground state.", "r²SCAN leaves the 4f electron of trivalent Ce at the Fermi level, which can make an insulator a metal. A partly filled 4f shell has several states in r²SCAN, and a calculation can end in one that is up to 0.1 eV per atom above the lowest.", "Without a U, r²SCAN can turn an insulating sulfide or selenide with moments into a metal, as r²SCAN did GaV₄S₈ in our tests, though most such metals had no gap in HSE06 either.", "r²SCAN can give a metal moments that are too large, or that the real one lacks, and can choose the wrong order."], "caution": "Some of these results are doubtful; see the notes after them.", "values": {"band_gap_eV": 0.0, "gap_of_one_spin_eV": 1.07}, "structure": {"cell": {"a": 3.855, "b": 16.36, "c": 11.215}, "sites": [["Ce", "4a", 0, 0.1138, 0], ["Ce", "4a", 0, 0.1277, 0.385], ["Ni", "4a", 0, 0.4276, 0.2417], ["Cr", "4a", 0, 0.1975, 0.6789], ["S", "4a", 0, 0.0502, 0.6451], ["S", "4a", 0, 0.2895, 0.0364], ["S", "4a", 0, 0.305, 0.3313], ["S", "4a", 0, 0.3481, 0.6899], ["S", "4a", 0, 0.4999, 0.9096]], "relaxed_in": "r²SCAN", "starting_structure": "a calculated one from the Alexandria database"}, "ground_state": {"method": "r²SCAN", "program": "dft", "energy_above_hull_meV_per_atom": 65, "band_gap_eV": 0.0, "magnetic_order": "ferrimagnetic"}, "notes_on_the_results": {"notes": ["It is a half-metal in HSE06: the minority spin has a gap of 1.07 eV, with the Fermi level about 0.9 eV above the gap's lower edge.", "HSE06's state is the lower of two that were found with the d or f orbitals filled differently, by 6 meV per atom.", "In r²SCAN it is a half-metal too."], "on_the_method": {"known_error": "In our tests HSE06 and r²SCAN disagreed on which magnets are half-metals, as on Co₂MnSi and Co₂FeSi, and we have no test of one spin's gap against measurement."}}, "run_times": {"this_property": ["HSE06 single point with band energies, 2 runs (18 atoms, 81 k-points, bands at 12 k-points, spin-polarised): 14 to 22 min each on 32 vCPUs (AMD EPYC).", "PBEsol+U single point, with its SCF unconverged (18 atoms, 10 k-points, spin-polarised): 91 s on 4 vCPUs (AMD EPYC).", "PBEsol+U single point, 2 runs (18 atoms, 10 k-points, spin-polarised): 26 to 75 s each on 4 vCPUs (AMD EPYC).", "PBEsol+U search for the lowest filling of the orbitals (18 atoms, 10 k-points, spin-polarised, light settings): 2.4 min on 4 vCPUs (AMD EPYC).", "Together these used 20 vCPU-hours."]}}